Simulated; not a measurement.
{"formula": "La6AsP4", "space_group": "Cmcm", "property": "magnetic ground state among collinear orders", "method": {"name": "r²SCAN+rVV10", "program": "dft", "known_error": "On metals with no moment on V to Ni or in an f shell in our tests, it told rightly whether a magnet has a net moment or is an antiferromagnet in 4 of 7, gave moments to 7 of 18 that have no magnetic order, and made weak magnets' moments several times too large. Its competing phases and elements may have used any of our builds. Put on one zero, their energies agreed within 0.13 meV per atom in nine of ten, but about one magnetic run in fifty ended in another state."}, "notes": ["The moments are spins alone, and a site's is that within a sphere whose radius is about 0.4 of its atom's shortest bond.", "A label such as La2 counts that element's sites, in the structure's order."], "caution": "Some of these results are doubtful; see the notes after them.", "structure": {"cell": {"a": 4.251, "b": 13.979, "c": 21.411}, "sites": [["La", "4a", 0, 0, 0], ["La", "4c", 0, 0.1782, 0.25], ["La", "8f", 0, 0.2753, 0.5819], ["La", "8f", 0, 0.4538, 0.1636], ["As", "4c", 0, 0.8357, 0.25], ["P", "8f", 0, 0.0891, 0.1278], ["P", "8f", 0, 0.3622, 0.0433]], "relaxed_in": "r²SCAN+rVV10", "starting_structure": "a calculated one from the Alexandria database"}, "values": {"magnetic_order": "antiferromagnetic", "kind_of_order_is_decided_in_this_method": true, "net_moment_μB_per_formula_unit": 0.0, "site_moments_μB": {"La2": [0.1, -0.1], "La4": [0.05, -0.05]}, "list_of_orders": [{"order": "the ground state's order (spins opposed in all of the La2–La2 pairs at 7.31 Å)", "energy_meV_per_magnetic_atom": -9.6}, {"order": "spins opposed in all of the La4–La4 pairs at 4.25 Å and none at 7.12 Å", "energy_meV_per_magnetic_atom": -7.8}, {"order": "an opposed order", "energy_meV_per_magnetic_atom": -5.5}, {"order": "parallel spins", "energy_meV_per_magnetic_atom": 0}]}, "ground_state": {"method": "r²SCAN+rVV10", "program": "dft", "energy_above_hull_meV_per_atom": 2}, "notes_on_the_results": {"notes": ["By their coarse meshes of k-points, the list's energies can be several meV off.", "Spins are parallel out to 4.25 Å, and opposed in all of the La2–La2 pairs at 7.31 Å and in none at 8.50 Å. Each spin is spread over several atoms or lies between them. The spin density's absolute value adds up to 0.91 μB per formula unit, and the moments within atomic spheres, without their signs, to 0.20. The state that counts as parallel spins has a net moment of 0.86 μB per formula unit. DFT often gives a metal weak moments that the real one lacks, so this one's may not be real.", "This is the lowest state found from 17 collinear starts. The list's distances and energies, per magnetic atom, are from rougher runs with fewer k-points, on the structure relaxed from parallel spins. With the full k-points, and relaxed only where that promised a gain, this state lies 4.4 meV per magnetic atom below parallel spins. Relaxing this order promised next to no gain, so its structure is the one to which the parallel start relaxed. Most of the moment lies outside the spheres of the atoms that count as magnetic, so these energies aren't couplings between those atoms' spins. The list leaves out the starts that lost their opposed spins, or that were compared only on other k-points, and some higher states. On the structure relaxed from parallel spins, this order lies 4.4 meV per magnetic atom below them with the full k-points, and 4.3 below them with a finer mesh. The atoms that count as magnetic here are 1/6 of the La.", "Another opposed order of its spins, which wasn't relaxed, may lie as low, and would have somewhat different moments and bands."]}}